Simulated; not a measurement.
{"formula": "BaFe2Se3", "space_group": "Pmc2_1", "property": "sound speeds, the Debye temperature, and rough estimates of the thermal conductivity", "method": {"name": "Christoffel's equation for sound, starting from the crystal as relaxed in r²SCAN", "program": "dft", "run_in": "r²SCAN", "by_quantity": ["Debye temperature, longitudinal speed of sound, transverse speed of sound: r²SCAN, from the elastic constants"], "in_general": "The elastic constants, from strained cells in the ground state's own method, give the speeds and the Debye temperature. Cahill's model gives the conductivity of a glass, and Slack's formula a rough one for the crystal, with no scattering calculated and the anharmonicity guessed from Poisson's ratio. In our test on 51 measured crystals, with r²SCAN's elastic constants, Slack's was typically off by a factor of 2.6, either way. The ground state's own program gives the stresses. Our own scripts fit the elastic constants to them, and apply the published formulas."}, "values": {"longitudinal_sound_speed_of_a_polycrystal_in_km/s": 3.34, "shear_sound_speed_of_a_polycrystal_in_km/s": 1.82, "Debye_mean_of_the_sound_speeds_in_km/s": 2.01, "highest_sound_speed_in_any_direction_in_km/s": 3.9, "lowest_sound_speed_in_any_direction_in_km/s": 1.58, "acoustic_impedance_of_a_polycrystal_in_MRayl": 17.6, "Debye_temperature_from_the_elastic_constants_in_K": 204, "least_lattice_thermal_conductivity_at_300_K_by_Cahill's_model_in_W/(m_K)": 0.43, "lattice_thermal_conductivity_at_300_K_by_Slack's_formula_in_W/(m_K)": 0.9}, "structure": {"cell": {"a": 5.391, "b": 9.223, "c": 12.273}, "sites": [["Ba", "2a", 0, 0.2227, 0], ["Ba", "2b", 0.5, 0.2695, 0.3661], ["Fe", "4c", 0.2643, 0.1134, 0.6789], ["Fe", "4c", 0.2652, 0.3981, 0.6985], ["Se", "2a", 0, 0.0598, 0.2734], ["Se", "2a", 0, 0.2718, 0.5691], ["Se", "2a", 0, 0.4857, 0.3317], ["Se", "2b", 0.5, 0.007, 0.0401], ["Se", "2b", 0.5, 0.2379, 0.8258], ["Se", "2b", 0.5, 0.4221, 0.0995]], "relaxed_in": "r²SCAN", "starting_structure": "a measured one from the Crystallography Open Database"}, "notes_on_the_results": {"notes": ["Sound, from the elastic constants by the DFT code's r²SCAN: in a polycrystal 3.34 km/s lengthwise and 1.82 in shear, from a bulk modulus of 35.6 GPa, a shear modulus of 17.5 GPa and a density of 5.29 g/cm³. Its acoustic impedance is 17.6 MRayl.", "The three waves' speeds in km/s are 3.90, 2.01 and 1.70 along a; 3.30, 2.01 and 1.91 along b; 2.81, 1.91 and 1.70 along c. Over all directions they range from 1.58 to 3.90.", "Debye temperature: 204 K, from a mean speed of 2.01 km/s, which is over the single crystal's directions and weights the slowest waves most.", "Cahill's model gives 0.43 W/(m K) at 300 K for the conductivity that its lattice would have as a glass, which is roughly the least that it could have.", "Slack's formula gives 0.87 W/(m K) at 300 K, for 24 atoms in the primitive cell and a Grüneisen parameter of 1.71, which is only guessed from Poisson's ratio, 0.29. No scattering of phonons was calculated."]}, "run_times": {"this_calculation": ["r²SCAN relaxation in a fixed cell for the elastic constants, 7 runs (48 atoms, 16 k-points, spin-polarised): from 81 s (4 steps) to 3.1 min (6 steps) on 16 vCPUs, summing to 16 min."]}}